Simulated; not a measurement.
{"property": "XPS core-level shifts at a defect", "host": "monoclinic ZrO₂", "formula": "ZrO2", "space_group": "P2_1/c", "defect": "Cl on a site of O next to an interstitial O", "symbol": "Cl_O–O_i(-1)", "charge": -1, "series": ["Core-level shifts of Cl in monoclinic ZrO₂", "Core-level shifts of the host's atoms around a guest on a site of O next to an interstitial O in monoclinic ZrO₂"], "method": "Every value is calculated by DFT, and not measured, in the plane-wave PAW program VASP 6.6.1. The cell has 144 sites, on a lattice from r²SCAN in our DFT code, with one mean-value k-point, a cutoff of 410 eV and the PAW files Cl_GW, O and Zr_sv. The start is the lowest state of this charge in an earlier search of many sites, shapes and spins, in r²SCAN and HSE06. Its relaxation is in the meta-GGA r²SCAN, as a closed shell. That state's bonds, charges and core levels are used to choose at most three atoms, within 5.5 Å of the defect. On that structure, r²SCAN, the screened hybrid HSE06 and the GGA PBEsol give each one's binding energy as the difference of two total energies (ΔSCF), without and with a whole core hole. Its electron leaves the cell, the valence electrons relax, and the atoms and the other core electrons are held. The hole has no spin, and there is no spin–orbit coupling. Such an energy holds a constant of the PAW file, so only its shift is given, from a reference in the same supercell. Our own code aligns each cell with the perfect one by its far atoms' core levels, and takes out the potential of a charged defect's images, as Kumagai and Oba's point charges (Phys. Rev. B 89, 195205) in the crystal's calculated static permittivity. Bader charges are from critic2, with the smooth valence density summed in the whole density's basins, so they can differ from all-electron ones. The warm-ups start from neutral atoms' density, which in a charged cell draws a harmless warning from VASP's mixer (BRMIX).", "definitions": "A positive shift is to a higher binding energy. It's that between two peaks of one sample, with one Fermi level, in the limit of few defects. A defect that moves the Fermi level also moves all the peaks together, which isn't counted. A charged defect's own potential is counted, with no screening by free carriers or by a nearby defect of the other sign. The initial-state part is from the Kohn–Sham core level in the ground state, and the screening part is the rest, which is negative where the electrons screen the hole better than at the reference. The final state is the one that an SCF with a closed shell reached, and there are no satellites, widths or intensities. Few atoms lie beside a dilute defect, so a shift doesn't show that its peak could be seen. A small v is a vacancy.", "lab_check": "This method missed its lab check, whose mark was a mean miss of 25%. On 36 shifts of a host's atom with one or two known bonds changed, r²SCAN's mean miss was 0.63 eV, or 56% of the measured shifts' mean size (59% in HSE06 and 52% in PBEsol). Of the 34 that were measured at 0.3 eV or more, it gave 33 the right sign and 1 almost no shift, but it gave the smaller shift of Si–H in silicon the wrong sign. All are lines of O, C, Si, Ge or As, so no metal's line was checked, and none was measured at a lone defect in a bulk crystal. They are of the same bond at a surface, at an interface or in a film, where its strain, screening and charge differ. Our shift was too large in 13 of the 14 where our defect was charged (mostly O–H), and too small in 15 of the 22 where it was neutral. On 6 shifts between two forms of a guest, mostly in heavily doped or implanted samples, r²SCAN's mean miss was 2.55 eV (89%), with every sign right. Most of that miss is from two shifts in SiO₂ between forms of opposite charge, which it made about 2.5 times too large.", "known_error": "In our tests in r²SCAN, a cell about twice as large moved 35 shifts at 16 charged defects by a mean 0.02 eV (1.5% of their mean size) and at most 0.08, and 12 shifts at 6 neutral ones by a mean 0.04 eV (6%) and at most 0.15, at a deep defect in silicon. A cutoff of 600 eV with harder PAW files for the light elements moved 20 shifts by a mean 0.01 eV (0.7%). Like atoms' core levels in the perfect cells differ by up to 0.04 eV, and mostly by under 0.01, so a shift of under 0.1 eV means little. Searching 61 defects again, with three times the random moves, found a lower state at 7 of their 183 stable charges (4%).", "notes": ["A list of an atom's neighbours stops at twelve or fourteen, and may skip mere contacts, so more atoms can lie within its range of lengths."], "lines": [{"line": "Cl 2p", "atom": "Cl2", "which": "the defect's own Cl", "neighbours_in_r²SCAN": "4 Zr at 2.47 to 2.84 Å and 10 O at 2.53 to 3.05 Å", "Bader_charge_in_r²SCAN_e": -0.69, "against": "the line of Cl_O(+1) in the same crystal", "shift_eV": {"r²SCAN": -0.64, "HSE06": -0.66, "PBEsol": -0.6}, "agreement_between_methods": "The three methods agree on the sign. They span 0.06 eV, or 9% of their mean size.", "parts_in_r²SCAN_eV": {"initial_state": -0.54, "screening": -0.1}, "alignment_and_images_included_in_r²SCAN_eV": -0.24, "reference_sites_in_r²SCAN": [{"neighbours": "5 Zr at 2.43 to 3.29 Å and 9 O at 2.64 to 3.04 Å", "Bader_charge_e": -0.68}]}, {"line": "O 1s", "atom": "O1", "which": "part of the defect itself, on no site of O's own or sharing one", "neighbours_in_r²SCAN": "3 Zr at 2.12 to 2.19 Å, 4 O at 2.39 to 2.65 Å and 1 Cl at 2.64 Å", "Bader_charge_in_r²SCAN_e": -1.29, "against": "the mean line of O's sites in the perfect crystal", "shift_eV": {"r²SCAN": -1.11, "HSE06": -1.14, "PBEsol": -1.05}, "agreement_between_methods": "The three methods agree on the sign. They span 0.09 eV, or 8% of their mean size.", "parts_in_r²SCAN_eV": {"initial_state": -0.88, "screening": -0.23}, "alignment_and_images_included_in_r²SCAN_eV": -0.02, "reference_sites_in_r²SCAN": [{"share": 0.5, "neighbours": "4 Zr at 2.15 to 2.27 Å", "Bader_charge_e": -1.36, "shift_from_the_mean_eV": 0.22}, {"share": 0.5, "neighbours": "3 Zr at 2.05 to 2.16 Å", "Bader_charge_e": -1.3, "shift_from_the_mean_eV": -0.22}]}, {"line": "Zr 3d", "atom": "Zr6", "which": "the Zr whose bonds the defect changes most, or one of several such, which is on or near a site of its own, 2.3 Å from the nearest part of the defect", "neighbours_in_r²SCAN": "6 O at 2.07 to 2.19 Å and 1 Cl at 2.49 Å", "Bader_charge_in_r²SCAN_e": 2.6, "against": "the line of Zr in the perfect crystal", "shift_eV": {"r²SCAN": -0.03, "HSE06": -0.01, "PBEsol": -0.05}, "agreement_between_methods": "The three methods agree that it's within 0.1 eV of zero. They span 0.04 eV.", "parts_in_r²SCAN_eV": {"initial_state": 0.07, "screening": -0.1}, "alignment_and_images_included_in_r²SCAN_eV": -0.01, "reference_sites_in_r²SCAN": [{"neighbours": "7 O at 2.05 to 2.27 Å", "Bader_charge_e": 2.66}]}], "structure_in_r²SCAN": {"shape": "One O lies between the sites, with 3 Zr at 2.12 to 2.19 Å, 4 O at 2.39 to 2.65 Å and 1 Cl at 2.64 Å. One Cl lies between the sites, with 4 Zr at 2.47 to 2.84 Å and 8 O at 2.53 to 2.95 Å. A 3-fold site of O is empty, 1.49 Å from the O and 1.19 Å from the Cl. Those two atoms are 2.64 Å apart. The empty site of O is of kind 2 of 2, which has 3 Zr at 2.05 to 2.16 Å in the perfect crystal.", "largest_force_eV_per_Å": 0.03, "triplet_above_the_closed_shell_at_this_structure_and_k_point_eV": 4.02, "nearest_and_most_shifted_atoms": {"columns": "atom, x, y and z (Å from the defect's middle), Bader charge (e), and initial-state shift (eV; Cl 2p, O 1s and Zr 3d) from its own site in the perfect crystal, or for one of the defect's own atoms from its reference", "rows": ["O1 -0.248 -0.969 0.943 -1.29 -0.88", "Cl2 0.312 0.808 -0.931 -0.69 -0.54", "Zr3 0.626 0.714 1.892 +2.64 -0.04", "Zr4 1.098 -1.518 -0.696 +2.62 -0.08", "Zr5 -1.910 -1.614 2.208 +2.66 +0.06", "Zr6 -2.036 1.362 -0.331 +2.60 +0.07", "O7 -0.738 -0.168 3.137 -1.27 -0.36", "O8 -1.047 1.911 1.464 -1.31 -0.02", "O9 -0.849 3.058 -0.945 -1.29 -0.31", "O10 2.284 -0.299 0.906 -1.36 -0.24", "O11 0.497 -0.950 -2.859 -1.29 -0.37", "O12 -0.594 -2.557 -1.120 -1.29 -0.07", "O13 -1.075 -3.392 1.610 -1.29 -0.23", "O14 2.289 2.334 -1.982 -1.35 -0.25", "Zr15 1.548 0.785 -3.350 +2.64 -0.01", "O16 1.812 2.422 0.698 -1.35 -0.26", "O17 2.740 -0.285 -1.724 -1.35 -0.31", "O18 -3.367 -0.223 3.551 -1.34 -0.30", "O19 -3.767 -2.887 3.293 -1.36 -0.41", "O20 -1.034 0.005 5.538 -1.28 -0.28"]}, "references": {"Cl_O(+1)": "One Cl lies 0.68 Å from a 3-fold site of O, with 3 Zr at 2.43 to 2.63 Å and 9 O at 2.64 to 3.04 Å. The site of O that holds Cl is of kind 2 of 2, which has 3 Zr at 2.05 to 2.16 Å in the perfect crystal."}, "primitive_cell_Å": ["5.1534 0.0000 -0.0098", "0.0000 5.2249 0.0000", "-0.8617 0.0000 5.2606"], "supercell_matrix": [[-1, -2, -1], [1, -2, 1], [-2, 1, 1]], "nearest_image_Å": 12.5}, "run_times": ["r²SCAN relaxation in VASP, with core levels and a triplet's single point, 2 runs (144 to 145 atoms): 751 to 2,804 s each on 16 vCPUs (AMD EPYC, Intel Xeon).", "r²SCAN relaxation of the perfect cell in VASP, with core levels and Bader charges (144 atoms): 405 s on 16 vCPUs (AMD EPYC).", "r²SCAN single point in VASP, and its Bader charges in critic2, 3 runs (144 to 145 atoms): 184 to 341 s each on 16 vCPUs (AMD EPYC, Intel Xeon).", "r²SCAN single points without a core hole and with each, in VASP, from a semilocal warm-up, 4 runs (144 to 145 atoms): 319 to 1,099 s each on 16 vCPUs (AMD EPYC, Intel Xeon).", "HSE06 single point without a core hole, in VASP, from a semilocal warm-up, 3 runs (144 to 145 atoms): 642 to 1,569 s each on 16 vCPUs (AMD EPYC, Intel Xeon).", "HSE06 single point with a core hole, in VASP, from a semilocal warm-up, 7 runs (144 to 145 atoms): 861 to 1,559 s each on 16 vCPUs (AMD EPYC, Intel Xeon).", "PBEsol single points without a core hole and with each, in VASP, from a semilocal warm-up, 4 runs (144 to 145 atoms): 167 to 523 s each on 16 vCPUs (AMD EPYC, Intel Xeon).", "PBEsol single point without a core hole, in VASP, from a semilocal warm-up (144 atoms): 140 s on 16 vCPUs (AMD EPYC)."]}